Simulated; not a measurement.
{"material": "amorphous SiO₂/largely crystalline HfO₂ with an oxide layer of 75% P and 25% La", "family": "dipole layers between amorphous silica and largely crystalline hafnia", "design": {"dopant": "La", "codopant": "P", "share": 75}, "added_cations_1e14_per_cm2": {"La": 1.81, "P": 5.44}, "method": "Learned potentials made this structure. NEP89 quenched the two films, and PET-MAD relaxed them, and then, with every mass set to 25 u, melted the middle of the stack at 5000 K, held it at 3200 K for 4.5 ps, cooled it to 1400 K in 9 ps and then to 100 K, and relaxed it. r²SCAN at 500 eV (PAW, Γ point, dipole correction) then relaxed it for up to 12 steps, towards 0.12 eV/Å. Atoms tagged 0 stayed where the potentials put them, and those tagged 2 moved as one body. The undoped stacks' and crystalline oxides' values were calculated beforehand in the DFT code, with the same PAW files. A threshold shift is the vacuum step of a blank, which is the same stack with a layer of HfO₂, less this stack's. In trials with P alone, no chain of bonds joined the silica to the hafnia in 3 of 16 cells. The shift of such a cell is that of two separate faces with the oxide between them, and not of a bonded gate stack.", "check_against_measurements": "This method missed its check: for six elements, differences between mean shifts were 0.32 V off, where 0.25 was allowed and predicting no change gives 0.44. That supports a large change's direction, and not its size. The other quantities are unchecked. No measured shift was compared for P.", "limits": "There is no silicon channel, gate metal or fixed charge, and the layer was put at the interface by hand. The potentials have no explicit long-range electrostatics. PET-MAD's energies favour large dipoles more than r²SCAN's do, so it probably exaggerates differences between layers. The slab's free faces can set its gap. The melt's height is fixed by an assumed volume for each oxide, which the added thickness mostly repeats.", "note": "This is one small glass. Its step scatters from glass to glass by 0.6 to 1.2 V, depending on the layer, so only the mean of many is a prediction. A state's shares are as the DFT code divides it among the atoms, and another division would give other shares.", "zero_of_the_shifts": "The blank only adds HfO₂ to HfO₂, which should shift nothing, yet its vacuum step lies 0.26 ± 0.05 V from that of the stack with no layer, for an unknown cause. So the zero of these shifts is unsure by about that much, and those from the blank were mostly more negative than the measured ones.", "threshold_shift_of_all_cells_V": {"mean": -0.51, "standard_error": 0.103, "cells": 127, "mean_from_the_stack_with_no_layer": -0.246}, "r2SCAN": {"vacuum_step_hafnia_less_silica_eV": -0.237, "slab_gap_eV": 4.189, "highest_filled_state_shares": {"O": 0.95, "Si": 0.0, "Hf": 0.05, "La": 0.0, "P": 0.0}, "lowest_empty_state_shares": {"O": 0.48, "Si": 0.01, "Hf": 0.37, "La": 0.15, "P": 0.01}, "threshold_shift_V": -1.352, "largest_force_left_eV_per_angstrom": 0.086, "dopants": {"La": {"effective_coordination_number": 4.85, "oxygen_bond_angstrom": 2.404, "share_of_its_oxygens_on_Si": 0.0, "share_of_its_oxygens_on_Hf": 0.64}, "P": {"effective_coordination_number": 3.94, "oxygen_bond_angstrom": 1.536, "share_of_its_oxygens_on_Si": 0.17, "share_of_its_oxygens_on_Hf": 0.61}}, "Si_O_Si_bridges": 44, "oxygens_on_one_Si": 8, "O_O_bonds": 0}, "structure_from_the_learned_potentials": {"cell_angstrom": [10.5, 10.5, 30.0], "elements": "O Si O O Si O O O O O O O Si Si O O Si Si O O Si O O O O O O Si Si O Si Si O Si Si Si O Si O O O Si Si O O O O O Si Si O O Si Si O O O O O O Si O O O O Si O O O O Si O O O O Hf O O Hf O O O O O O O Hf O O O O O O Hf O O O O Hf O O O Hf Hf O O Hf Hf O O O O O O O O Hf O Hf O Hf Hf O Hf O Hf O Hf O Hf Hf O Hf O O Hf O Hf Hf O O Hf O Hf O O O O O La O P O O O P O O P O O P O O O P O O La P", "tags": "11101010001001110000010010011111101100010101111100010010000101001011001012222211221111222121212211221211112221111112122212222121211121212221121111111111111111111111111111", "positions_angstrom": [[4.111, 4.829, 10.436], [1.291, 7.167, 11.088], [0.169, 1.731, 9.931], [10.174, 3.996, 5.145], [4.719, 1.712, 11.061], [6.128, 1.006, 5.623], [6.05, 1.302, 10.296], [4.032, 7.667, 8.247], [0.287, 7.834, 7.461], [8.171, 8.088, 7.811], [4.196, 0.449, 11.903], [9.475, 1.37, 5.537], [5.433, 10.312, 6.518], [3.378, 3.821, 9.42], [9.714, 8.685, 9.795], [9.475, 0.119, 11.474], [9.619, 8.668, 8.211], [2.504, 10.096, 6.779], [2.319, 4.42, 5.524], [2.261, 8.677, 5.977], [0.765, 8.012, 5.917], [6.873, 7.084, 9.879], [1.303, 0.606, 6.406], [10.314, 9.224, 5.306], [7.212, 6.423, 12.393], [5.412, 8.695, 6.2], [7.575, 3.194, 5.447], [3.8, 5.62, 11.83], [4.438, 9.346, 11.923], [3.834, 2.307, 9.822], [6.338, 7.319, 11.405], [9.171, 1.284, 10.41], [9.92, 4.159, 9.788], [4.936, 7.294, 6.942], [4.545, 3.302, 13.577], [0.521, 3.217, 10.452], [6.409, 2.52, 7.75], [6.594, 1.3, 8.811], [6.242, 6.45, 7.39], [1.868, 3.85, 9.961], [8.523, 5.543, 8.369], [9.884, 9.065, 11.361], [10.264, 0.127, 6.19], [8.179, 1.132, 9.184], [0.307, 3.182, 12.1], [4.838, 6.808, 11.72], [5.638, 3.32, 14.728], [6.009, 8.914, 11.747], [9.132, 2.937, 5.854], [0.816, 5.0, 5.778], [6.099, 10.469, 8.0], [3.63, 8.9, 10.603], [6.217, 2.586, 6.124], [9.75, 4.507, 8.243], [2.346, 6.299, 11.939], [9.269, 3.171, 7.458], [0.504, 5.069, 7.376], [4.152, 6.164, 6.066], [0.719, 6.55, 5.213], [1.853, 7.409, 9.586], [3.755, 4.588, 6.297], [3.94, 4.767, 13.211], [2.544, 9.824, 8.371], [3.454, 4.271, 7.86], [0.934, 8.657, 11.708], [7.463, 6.754, 8.382], [5.124, 2.796, 12.168], [8.544, 2.465, 11.42], [3.888, 0.28, 6.377], [4.923, 3.544, 5.798], [3.008, 8.477, 9.186], [9.679, 10.195, 7.653], [3.586, 5.904, 18.85], [2.76, 2.524, 22.835], [0.035, 2.516, 23.029], [4.165, 7.765, 23.325], [2.793, 0.767, 24.786], [8.044, 0.768, 24.786], [9.411, 5.226, 17.27], [8.752, 5.959, 18.884], [0.028, 6.012, 23.034], [8.039, 4.267, 24.8], [8.872, 4.294, 21.152], [7.703, 0.148, 15.276], [2.099, 10.44, 18.879], [5.265, 4.29, 17.409], [9.412, 4.263, 23.325], [2.789, 4.264, 24.795], [0.354, 0.761, 24.844], [7.1, 8.134, 20.082], [2.752, 6.01, 22.838], [4.298, 2.039, 18.578], [8.002, 6.01, 22.839], [8.024, 6.194, 20.668], [8.011, 2.526, 22.839], [0.035, 9.511, 23.026], [6.199, 5.639, 19.906], [4.117, 7.795, 21.026], [1.502, 2.515, 24.417], [8.041, 7.763, 24.79], [1.647, 7.861, 20.364], [5.6, 7.77, 24.855], [2.825, 9.468, 20.492], [3.385, 0.512, 17.528], [8.967, 10.264, 18.77], [9.752, 1.156, 16.859], [4.165, 4.267, 23.324], [6.753, 2.518, 24.422], [5.281, 9.515, 23.033], [0.782, 4.895, 17.508], [9.435, 0.798, 21.268], [3.306, 2.278, 13.997], [9.3, 7.736, 21.233], [3.807, 4.45, 21.077], [9.401, 7.005, 16.297], [0.35, 7.764, 24.85], [4.933, 4.193, 19.442], [5.604, 0.767, 24.847], [9.416, 7.761, 23.322], [5.598, 4.267, 24.853], [8.485, 9.529, 20.67], [4.17, 0.768, 23.321], [2.789, 7.763, 24.792], [6.748, 6.016, 24.425], [5.286, 2.519, 23.032], [8.228, 2.416, 20.784], [5.278, 6.018, 23.038], [6.394, 2.967, 16.531], [2.759, 9.514, 22.836], [2.838, 6.319, 20.693], [9.158, 6.355, 12.634], [7.059, 0.487, 20.703], [1.501, 9.511, 24.417], [10.256, 9.059, 15.109], [8.011, 9.514, 22.837], [5.353, 0.95, 19.912], [0.347, 4.262, 24.851], [9.422, 0.763, 23.319], [6.751, 9.515, 24.419], [3.968, 0.611, 21.208], [10.447, 6.74, 14.112], [1.497, 6.011, 24.421], [6.314, 2.853, 20.122], [9.745, 0.478, 15.026], [3.756, 8.859, 13.39], [5.647, 9.402, 14.756], [10.414, 6.323, 11.135], [8.911, 8.327, 12.366], [7.387, 1.467, 17.777], [2.653, 5.443, 16.507], [6.575, 9.174, 17.046], [9.328, 3.001, 12.661], [1.609, 3.797, 15.003], [5.486, 0.868, 16.287], [8.832, 4.337, 13.101], [4.174, 8.766, 14.908], [3.39, 9.696, 15.845], [1.099, 1.277, 14.651], [0.039, 7.563, 15.411], [4.239, 7.371, 15.456], [9.321, 2.304, 19.025], [2.104, 2.378, 15.013], [8.086, 3.93, 16.51], [2.652, 2.042, 16.416], [4.531, 9.776, 18.968], [6.408, 10.17, 15.936], [9.222, 1.971, 13.753], [1.402, 7.382, 16.024], [5.592, 7.612, 18.582], [8.858, 1.149, 18.127]]}, "structure_after_r2SCAN": {"cell_angstrom": [10.5, 10.5, 30.0], "elements": "O Si O O Si O O O O O O O Si Si O O Si Si O O Si O O O O O O Si Si O Si Si O Si Si Si O Si O O O Si Si O O O O O Si Si O O Si Si O O O O O O Si O O O O Si O O O O Si O O O O Hf O O Hf O O O O O O O Hf O O O O O O Hf O O O O Hf O O O Hf Hf O O Hf Hf O O O O O O O O Hf O Hf O Hf Hf O Hf O Hf O Hf O Hf Hf O Hf O O Hf O Hf Hf O O Hf O Hf O O O O O La O P O O O P O O P O O P O O O P O O La P", "tags": "11101010001001110000010010011111101100010101111100010010000101001011001012222211221111222121212211221211112221111112122212222121211121212221121111111111111111111111111111", "positions_angstrom": [[4.139, 4.954, 10.409], [1.309, 7.201, 11.139], [0.196, 1.786, 9.87], [10.174, 3.996, 5.145], [4.837, 1.81, 11.132], [6.128, 1.006, 5.623], [6.091, 1.303, 10.303], [4.032, 7.667, 8.247], [0.287, 7.834, 7.461], [8.171, 8.088, 7.811], [4.275, 0.551, 11.948], [9.475, 1.37, 5.537], [5.433, 10.312, 6.518], [3.431, 3.892, 9.438], [9.746, 8.677, 9.786], [9.538, 0.165, 11.419], [9.619, 8.668, 8.211], [2.504, 10.096, 6.779], [2.319, 4.42, 5.524], [2.261, 8.677, 5.977], [0.765, 8.012, 5.917], [6.908, 7.104, 9.876], [1.303, 0.606, 6.406], [10.314, 9.224, 5.306], [7.198, 6.483, 12.412], [5.412, 8.695, 6.2], [7.575, 3.194, 5.447], [3.863, 5.746, 11.808], [4.518, 9.447, 11.899], [3.932, 2.421, 9.915], [6.388, 7.408, 11.395], [9.206, 1.33, 10.372], [9.958, 4.208, 9.784], [4.936, 7.294, 6.942], [4.743, 3.462, 13.58], [0.573, 3.258, 10.411], [6.409, 2.52, 7.75], [6.594, 1.3, 8.811], [6.242, 6.45, 7.39], [1.913, 3.893, 9.926], [8.523, 5.543, 8.369], [9.898, 9.102, 11.338], [10.264, 0.127, 6.19], [8.192, 1.158, 9.164], [0.398, 3.244, 12.051], [4.851, 6.969, 11.644], [5.716, 3.572, 14.831], [6.084, 9.016, 11.681], [9.132, 2.937, 5.854], [0.816, 5.0, 5.778], [6.099, 10.469, 8.0], [3.674, 9.04, 10.584], [6.217, 2.586, 6.124], [9.75, 4.507, 8.243], [2.391, 6.363, 11.987], [9.269, 3.171, 7.458], [0.504, 5.069, 7.376], [4.152, 6.164, 6.066], [0.719, 6.55, 5.213], [1.899, 7.442, 9.644], [3.755, 4.588, 6.297], [4.133, 4.904, 13.16], [2.544, 9.824, 8.371], [3.454, 4.271, 7.86], [0.938, 8.699, 11.724], [7.463, 6.754, 8.382], [5.368, 2.874, 12.212], [8.615, 2.513, 11.4], [3.888, 0.28, 6.377], [4.923, 3.544, 5.798], [3.04, 8.506, 9.21], [9.679, 10.195, 7.653], [4.096, 6.496, 18.876], [3.356, 3.122, 22.798], [0.63, 3.114, 22.993], [4.76, 8.363, 23.288], [3.388, 1.365, 24.749], [8.64, 1.366, 24.75], [9.791, 5.242, 17.391], [9.299, 6.258, 18.908], [0.624, 6.61, 22.997], [8.634, 4.864, 24.764], [9.467, 4.84, 21.141], [7.997, 0.272, 15.041], [2.653, 10.958, 18.871], [5.496, 4.784, 17.434], [10.007, 4.86, 23.289], [3.384, 4.862, 24.759], [0.949, 1.359, 24.808], [7.716, 8.67, 20.022], [3.347, 6.608, 22.801], [5.011, 2.366, 18.179], [8.597, 6.608, 22.803], [8.631, 6.78, 20.644], [8.606, 3.124, 22.803], [0.63, 10.108, 22.989], [6.767, 6.202, 19.945], [4.671, 8.35, 21.015], [2.097, 3.113, 24.381], [8.636, 8.361, 24.754], [2.2, 8.477, 20.39], [6.195, 8.368, 24.818], [3.423, 10.054, 20.491], [3.877, 0.816, 17.41], [9.484, 10.779, 18.758], [9.908, 1.556, 16.702], [4.76, 4.864, 23.288], [7.348, 3.116, 24.385], [5.876, 10.113, 22.996], [1.205, 5.039, 17.534], [9.988, 1.42, 21.202], [3.48, 2.446, 13.911], [9.904, 8.315, 21.192], [4.353, 5.034, 21.081], [9.749, 7.002, 16.363], [0.945, 8.362, 24.813], [5.486, 4.834, 19.488], [6.2, 1.364, 24.811], [10.012, 8.359, 23.285], [6.193, 4.864, 24.817], [9.04, 10.094, 20.666], [4.766, 1.366, 23.284], [3.384, 8.361, 24.756], [7.344, 6.614, 24.388], [5.881, 3.117, 22.996], [8.756, 2.998, 20.754], [5.873, 6.616, 23.002], [6.484, 3.248, 16.655], [3.354, 10.112, 22.8], [3.332, 6.911, 20.702], [9.157, 6.429, 12.669], [7.599, 1.047, 20.704], [2.096, 10.109, 24.381], [10.451, 9.167, 15.223], [8.606, 10.112, 22.801], [5.975, 1.448, 19.734], [0.942, 4.86, 24.815], [10.017, 1.361, 23.283], [7.346, 10.113, 24.383], [4.61, 1.211, 21.107], [10.473, 6.928, 14.059], [2.092, 6.608, 24.385], [6.82, 3.385, 20.014], [10.02, 0.606, 15.003], [3.89, 8.965, 13.39], [5.878, 9.56, 14.606], [10.441, 6.344, 11.192], [8.882, 8.384, 12.308], [7.628, 1.696, 17.85], [3.055, 5.641, 16.525], [6.943, 9.37, 16.845], [9.431, 3.062, 12.618], [1.818, 3.989, 14.967], [5.844, 1.052, 16.104], [8.902, 4.386, 13.056], [4.419, 8.928, 14.872], [3.703, 9.889, 15.831], [1.348, 1.442, 14.667], [0.255, 7.644, 15.394], [4.526, 7.55, 15.438], [9.603, 2.859, 18.812], [2.33, 2.584, 14.979], [8.221, 4.152, 16.652], [2.976, 2.284, 16.349], [5.057, 10.219, 18.93], [6.714, 10.341, 15.724], [9.422, 2.041, 13.712], [1.687, 7.443, 15.803], [6.077, 8.086, 18.6], [9.155, 1.586, 18.051]]}, "run_times": ["melt and quench of 2 cells with the learned potential PET-MAD, 64 runs (170 atoms): 2,454 to 5,757 s each on 4 vCPUs (AMD EPYC, Intel Xeon).", "r²SCAN relaxation, 128 runs (170 atoms): 108 to 1,222 s each on 16 vCPUs (AMD EPYC, Intel Xeon).", "HSE06 single point, 4 runs (170 atoms): 408 to 921 s each on 16 vCPUs (AMD EPYC, Intel Xeon)."]}